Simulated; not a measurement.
{"material": "amorphous NbYO₄ on GaN", "family": "amorphous insulators on GaN and silicon carbide", "design": {"channel": "GaN", "host": "Y", "guest": "Nb", "share": 0.5, "nitrogen": 0}, "what": "one periodic stack of amorphous NbYO₄ and GaN(0001), with two interfaces", "formula": "Ga120Nb17Y17H18N120O77", "method": "Quenched from the melt with the learned potential PET-MAD, and partly relaxed in r²SCAN with the channel's inner planes held. The barriers use this stack's line-up, HSE06 edges for the channel, and dielectric-dependent PBE0 edges for the vibrating glass. The channel is two mirrored halves, whose backs are capped with hydrogen and face each other across a gap.", "check_against_measurements": {"summary": "Barriers for holes were compared with 18 photoemission values from three groups, mostly of simple oxides on GaN. A change of insulator within one group's values was 0.63 eV off, against 1.03 eV for predicting no change, but among the metal oxides alone it was hardly better than predicting no change. Barriers for electrons failed the same check (1.6 eV off, no better than no change), and oxynitrides, the interface's own dipole and the other properties are unchecked.", "properties": {"barrier for holes": {"bar": "missed, with an error in a change of 0.63 eV, where 0.5 was allowed and predicting no change gives 1.03", "least_change_taken_as_resolved": "0.65 eV"}}, "failed": {"barrier for electrons": "an error in a change of 1.63 eV, against a bar of 0.50 and 1.60 for predicting no change"}}, "known_limit": "Against 12 measured cases on GaN and SiC, ten of this method's conduction edges were within about 0.8 eV, as often high as low. MgO's was about 3 eV too low, and that of an oxide of Al and Ti 1.5 eV too high. So a change in the barrier for electrons between insulators was no better than predicting none.", "caveats": ["By our own rule, a cell is partly crystallised if its cations' strongest Bragg peak is over half a perfect crystal's. Glassy ones have 0.15 to 0.4 of it, and some lie between.", "The hybrid's gaps of these glasses can miss those of real films by about 2 eV either way. Silica's is 9.9 eV against a measured 8.9 (Afanas'ev and Stesmans, 2000), and MgO's barriers on GaN are 2.3 eV for holes and 0.1 for electrons, against a measured 1.2 and 2.8 (Supardan and colleagues, 2019)."], "quench_ps": 13.8, "partly_crystallised": false, "strongest_bragg_peak_of_the_cations": 0.226, "barriers_ev": {"electrons": 0.5, "holes": 1.8}, "r2scan_gap_at_one_k_point_ev": 2.286, "largest_force_left_ev_angstrom": 0.114, "structure_from_learned_potential": {"lattice_angstrom": [[9.567, 5.524, 0.0], [-9.567, 5.524, 0.0], [0.0, 0.0, 45.161]], "sites_fractional": [["Ga", 0.9923, 0.4963, 0.6211], ["Ga", 0.1599, 0.8282, 0.6239], ["Ga", 0.9952, 0.9989, 0.6187], ["Ga", 0.1588, 0.331, 0.6203], ["Ga", 0.3305, 0.6671, 0.6228], ["Ga", 0.326, 0.1647, 0.6224], ["Ga", 0.4928, 0.4967, 0.6219], ["Ga", 0.6593, 0.8311, 0.6209], ["Ga", 0.4935, 0.9992, 0.6204], ["Ga", 0.6604, 0.3309, 0.6197], ["Ga", 0.8276, 0.6664, 0.6223], ["Ga", 0.8252, 0.1617, 0.6189], ["N", 0.1619, 0.6641, 0.608], ["N", 0.3238, 0.9974, 0.608], ["N", 0.1637, 0.1673, 0.6064], ["N", 0.3274, 0.4993, 0.6078], ["N", 0.4937, 0.8323, 0.6067], ["N", 0.492, 0.3304, 0.6073], ["N", 0.6595, 0.6627, 0.6077], ["N", 0.8264, 0.9947, 0.6058], ["N", 0.6607, 0.1649, 0.6061], ["N", 0.8278, 0.5, 0.607], ["N", 0.9956, 0.83, 0.6076], ["N", 0.9935, 0.3309, 0.6068], ["Ga", 0.1666, 0.6669, 0.5646], ["Ga", 0.3314, 0.9994, 0.5645], ["Ga", 0.1672, 0.1671, 0.5635], ["Ga", 0.333, 0.5007, 0.5642], ["Ga", 0.4991, 0.833, 0.5638], ["Ga", 0.4984, 0.3329, 0.564], ["Ga", 0.666, 0.6659, 0.5642], ["Ga", 0.8322, 0.9988, 0.5631], ["Ga", 0.6657, 0.1663, 0.5633], ["Ga", 0.8329, 0.5004, 0.5639], ["Ga", 0.9998, 0.8322, 0.5642], ["Ga", 0.9996, 0.3335, 0.5635], ["N", 0.0, 0.5, 0.5496], ["N", 0.1667, 0.8333, 0.5496], ["N", 0.0, 0.0, 0.5496], ["N", 0.1667, 0.3333, 0.5496], ["N", 0.3333, 0.6667, 0.5496], ["N", 0.3333, 0.1667, 0.5496], ["N", 0.5, 0.5, 0.5496], ["N", 0.6667, 0.8333, 0.5496], ["N", 0.5, 0.0, 0.5496], ["N", 0.6667, 0.3333, 0.5496], ["N", 0.8333, 0.6667, 0.5496], ["N", 0.8333, 0.1667, 0.5496], ["Ga", 0.0, 0.5, 0.5063], ["Ga", 0.1667, 0.8333, 0.5063], ["Ga", 0.0, 0.0, 0.5063], ["Ga", 0.1667, 0.3333, 0.5063], ["Ga", 0.3333, 0.6667, 0.5063], ["Ga", 0.3333, 0.1667, 0.5063], ["Ga", 0.5, 0.5, 0.5063], ["Ga", 0.6667, 0.8333, 0.5063], ["Ga", 0.5, 0.0, 0.5063], ["Ga", 0.6667, 0.3333, 0.5063], ["Ga", 0.8333, 0.6667, 0.5063], ["Ga", 0.8333, 0.1667, 0.5063], ["N", 0.1667, 0.6667, 0.4921], ["N", 0.3333, 1.0, 0.4921], ["N", 0.1667, 0.1667, 0.4921], ["N", 0.3333, 0.5, 0.4921], ["N", 0.5, 0.8333, 0.4921], ["N", 0.5, 0.3333, 0.4921], ["N", 0.6667, 0.6667, 0.4921], ["N", 0.8333, 1.0, 0.4921], ["N", 0.6667, 0.1667, 0.4921], ["N", 0.8333, 0.5, 0.4921], ["N", 0.0, 0.8333, 0.4921], ["N", 1.0, 0.3333, 0.4921], ["Ga", 0.1667, 0.6667, 0.4487], ["Ga", 0.3333, 1.0, 0.4487], ["Ga", 0.1667, 0.1667, 0.4487], ["Ga", 0.3333, 0.5, 0.4487], ["Ga", 0.5, 0.8333, 0.4487], ["Ga", 0.5, 0.3333, 0.4487], ["Ga", 0.6667, 0.6667, 0.4487], ["Ga", 0.8333, 1.0, 0.4487], ["Ga", 0.6667, 0.1667, 0.4487], ["Ga", 0.8333, 0.5, 0.4487], ["Ga", 0.0, 0.8333, 0.4487], ["Ga", 1.0, 0.3333, 0.4487], ["N", 0.0, 0.5, 0.4346], ["N", 0.1667, 0.8333, 0.4346], ["N", 0.0, 0.0, 0.4346], ["N", 0.1667, 0.3333, 0.4346], ["N", 0.3333, 0.6667, 0.4346], ["N", 0.3333, 0.1667, 0.4346], ["N", 0.5, 0.5, 0.4346], ["N", 0.6667, 0.8333, 0.4346], ["N", 0.5, 0.0, 0.4346], ["N", 0.6667, 0.3333, 0.4346], ["N", 0.8333, 0.6667, 0.4346], ["N", 0.8333, 0.1667, 0.4346], ["Ga", 0.0, 0.5, 0.3912], ["Ga", 0.1667, 0.8333, 0.3912], ["Ga", 0.0, 0.0, 0.3912], ["Ga", 0.1667, 0.3333, 0.3912], ["Ga", 0.3333, 0.6667, 0.3912], ["Ga", 0.3333, 0.1667, 0.3912], ["Ga", 0.5, 0.5, 0.3912], ["Ga", 0.6667, 0.8333, 0.3912], ["Ga", 0.5, 0.0, 0.3912], ["Ga", 0.6667, 0.3333, 0.3912], ["Ga", 0.8333, 0.6667, 0.3912], ["Ga", 0.8333, 0.1667, 0.3912], ["N", 0.1667, 0.6667, 0.3771], ["N", 0.3333, 1.0, 0.3771], ["N", 0.1667, 0.1667, 0.3771], ["N", 0.3333, 0.5, 0.3771], ["N", 0.5, 0.8333, 0.3771], ["N", 0.5, 0.3333, 0.3771], ["N", 0.6667, 0.6667, 0.3771], ["N", 0.8333, 1.0, 0.3771], ["N", 0.6667, 0.1667, 0.3771], ["N", 0.8333, 0.5, 0.3771], ["N", 0.0, 0.8333, 0.3771], ["N", 1.0, 0.3333, 0.3771], ["H", 0.3333, 1.0, 0.3545], ["H", 0.1667, 0.1667, 0.3545], ["H", 0.3333, 0.5, 0.3545], ["H", 0.5, 0.8333, 0.3545], ["H", 0.6667, 0.6667, 0.3545], ["H", 0.6667, 0.1667, 0.3545], ["H", 0.8333, 0.5, 0.3545], ["H", 0.0, 0.8333, 0.3545], ["H", 1.0, 0.3333, 0.3545], ["Ga", 0.0113, 0.5036, 0.0009], ["Ga", 0.1677, 0.8328, 0.0027], ["Ga", 0.0027, 0.0021, 0.0005], ["Ga", 0.1707, 0.3347, 0.9985], ["Ga", 0.3375, 0.6667, 0.0011], ["Ga", 0.3385, 0.1678, 0.9985], ["Ga", 0.5098, 0.5073, 0.9966], ["Ga", 0.6676, 0.8348, 0.0015], ["Ga", 0.5012, 0.998, 0.9995], ["Ga", 0.6682, 0.3337, 0.9995], ["Ga", 0.8352, 0.6721, 0.0017], ["Ga", 0.8373, 0.1663, 0.0002], ["N", 0.1723, 0.6696, 0.0157], ["N", 0.3366, 0.0024, 0.0142], ["N", 0.1739, 0.1695, 0.0135], ["N", 0.339, 0.4987, 0.0131], ["N", 0.501, 0.8342, 0.015], ["N", 0.5024, 0.3363, 0.0126], ["N", 0.6685, 0.6692, 0.0154], ["N", 0.835, 0.9997, 0.0152], ["N", 0.6684, 0.167, 0.0133], ["N", 0.8384, 0.5017, 0.013], ["N", 0.0033, 0.8364, 0.0151], ["N", 0.0039, 0.3341, 0.0142], ["Ga", 0.1675, 0.6668, 0.0582], ["Ga", 0.3344, 0.0013, 0.0574], ["Ga", 0.1683, 0.1675, 0.0569], ["Ga", 0.3344, 0.4991, 0.0566], ["Ga", 0.5, 0.8335, 0.0577], ["Ga", 0.5001, 0.3343, 0.0564], ["Ga", 0.666, 0.6664, 0.0578], ["Ga", 0.8336, 0.9998, 0.0578], ["Ga", 0.6669, 0.1666, 0.0569], ["Ga", 0.8341, 0.5, 0.0569], ["Ga", 0.0002, 0.8341, 0.0579], ["Ga", 0.0008, 0.3331, 0.0573], ["N", 0.0, 0.5, 0.0717], ["N", 0.1667, 0.8333, 0.0717], ["N", 0.0, 0.0, 0.0717], ["N", 0.1667, 0.3333, 0.0717], ["N", 0.3333, 0.6667, 0.0717], ["N", 0.3333, 0.1667, 0.0717], ["N", 0.5, 0.5, 0.0717], ["N", 0.6667, 0.8333, 0.0717], ["N", 0.5, 0.0, 0.0717], ["N", 0.6667, 0.3333, 0.0717], ["N", 0.8333, 0.6667, 0.0717], ["N", 0.8333, 0.1667, 0.0717], ["Ga", 0.0, 0.5, 0.115], ["Ga", 0.1667, 0.8333, 0.115], ["Ga", 0.0, 0.0, 0.115], ["Ga", 0.1667, 0.3333, 0.115], ["Ga", 0.3333, 0.6667, 0.115], ["Ga", 0.3333, 0.1667, 0.115], ["Ga", 0.5, 0.5, 0.115], ["Ga", 0.6667, 0.8333, 0.115], ["Ga", 0.5, 0.0, 0.115], ["Ga", 0.6667, 0.3333, 0.115], ["Ga", 0.8333, 0.6667, 0.115], ["Ga", 0.8333, 0.1667, 0.115], ["N", 0.1667, 0.6667, 0.1292], ["N", 0.3333, 1.0, 0.1292], ["N", 0.1667, 0.1667, 0.1292], ["N", 0.3333, 0.5, 0.1292], ["N", 0.5, 0.8333, 0.1292], ["N", 0.5, 0.3333, 0.1292], ["N", 0.6667, 0.6667, 0.1292], ["N", 0.8333, 1.0, 0.1292], ["N", 0.6667, 0.1667, 0.1292], ["N", 0.8333, 0.5, 0.1292], ["N", 0.0, 0.8333, 0.1292], ["N", 1.0, 0.3333, 0.1292], ["Ga", 0.1667, 0.6667, 0.1725], ["Ga", 0.3333, 1.0, 0.1725], ["Ga", 0.1667, 0.1667, 0.1725], ["Ga", 0.3333, 0.5, 0.1725], ["Ga", 0.5, 0.8333, 0.1725], ["Ga", 0.5, 0.3333, 0.1725], ["Ga", 0.6667, 0.6667, 0.1725], ["Ga", 0.8333, 1.0, 0.1725], ["Ga", 0.6667, 0.1667, 0.1725], ["Ga", 0.8333, 0.5, 0.1725], ["Ga", 0.0, 0.8333, 0.1725], ["Ga", 1.0, 0.3333, 0.1725], ["N", 0.0, 0.5, 0.1867], ["N", 0.1667, 0.8333, 0.1867], ["N", 0.0, 0.0, 0.1867], ["N", 0.1667, 0.3333, 0.1867], ["N", 0.3333, 0.6667, 0.1867], ["N", 0.3333, 0.1667, 0.1867], ["N", 0.5, 0.5, 0.1867], ["N", 0.6667, 0.8333, 0.1867], ["N", 0.5, 0.0, 0.1867], ["N", 0.6667, 0.3333, 0.1867], ["N", 0.8333, 0.6667, 0.1867], ["N", 0.8333, 0.1667, 0.1867], ["Ga", 0.0, 0.5, 0.23], ["Ga", 0.1667, 0.8333, 0.23], ["Ga", 0.0, 0.0, 0.23], ["Ga", 0.1667, 0.3333, 0.23], ["Ga", 0.3333, 0.6667, 0.23], ["Ga", 0.3333, 0.1667, 0.23], ["Ga", 0.5, 0.5, 0.23], ["Ga", 0.6667, 0.8333, 0.23], ["Ga", 0.5, 0.0, 0.23], ["Ga", 0.6667, 0.3333, 0.23], ["Ga", 0.8333, 0.6667, 0.23], ["Ga", 0.8333, 0.1667, 0.23], ["N", 0.1667, 0.6667, 0.2442], ["N", 0.3333, 1.0, 0.2442], ["N", 0.1667, 0.1667, 0.2442], ["N", 0.3333, 0.5, 0.2442], ["N", 0.5, 0.8333, 0.2442], ["N", 0.5, 0.3333, 0.2442], ["N", 0.6667, 0.6667, 0.2442], ["N", 0.8333, 1.0, 0.2442], ["N", 0.6667, 0.1667, 0.2442], ["N", 0.8333, 0.5, 0.2442], ["N", 0.0, 0.8333, 0.2442], ["N", 1.0, 0.3333, 0.2442], ["H", 0.3333, 1.0, 0.2668], ["H", 0.1667, 0.1667, 0.2668], ["H", 0.3333, 0.5, 0.2668], ["H", 0.5, 0.8333, 0.2668], ["H", 0.6667, 0.6667, 0.2668], ["H", 0.6667, 0.1667, 0.2668], ["H", 0.8333, 0.5, 0.2668], ["H", 0.0, 0.8333, 0.2668], ["H", 1.0, 0.3333, 0.2668], ["O", 0.1762, 0.8408, 0.9613], ["O", 0.5815, 0.6512, 0.9025], ["O", 0.9097, 0.9905, 0.856], ["Nb", 0.0106, 0.5525, 0.7581], ["Y", 0.7212, 0.748, 0.6948], ["Y", 0.8067, 0.4876, 0.6866], ["O", 0.3165, 0.1691, 0.6653], ["O", 0.3398, 0.024, 0.7788], ["Nb", 0.346, 0.0919, 0.8178], ["Nb", 0.5698, 0.5237, 0.8059], ["Y", 0.5021, 0.8583, 0.6895], ["O", 0.5729, 0.7608, 0.7288], ["O", 0.8662, 0.2335, 0.8386], ["O", 0.4908, 0.122, 0.8417], ["O", 0.6503, 0.3274, 0.6602], ["O", 0.6394, 0.9927, 0.8809], ["O", 0.3272, 0.8013, 0.9148], ["O", 0.3685, 0.2768, 0.8145], ["O", 0.9585, 0.5968, 0.7232], ["Y", 0.0763, 0.7301, 0.8218], ["Y", 0.9985, 0.9176, 0.8895], ["O", 0.914, 0.5622, 0.7935], ["O", 0.703, 0.6981, 0.7976], ["Nb", 0.2207, 0.328, 0.8126], ["Nb", 0.3383, 0.6836, 0.8243], ["Nb", 0.9466, 0.1262, 0.6857], ["O", 0.1461, 0.8143, 0.6653], ["O", 0.6475, 0.826, 0.9605], ["O", 0.129, 0.1719, 0.7097], ["O", 0.4887, 0.981, 0.9585], ["O", 0.2263, 0.9551, 0.9018], ["O", 0.2266, 0.4973, 0.9034], ["Y", 0.4018, 0.4996, 0.8789], ["Y", 0.8656, 0.5304, 0.9381], ["Nb", 0.2012, 0.6141, 0.9292], ["O", 0.8251, 0.136, 0.6591], ["O", 0.4185, 0.7197, 0.861], ["O", 0.6861, 0.3251, 0.7268], ["Y", 0.7816, 0.3356, 0.8085], ["O", 0.7, 0.4133, 0.9026], ["Nb", 0.789, 0.5648, 0.87], ["O", 0.3685, 0.1533, 0.9559], ["O", 0.1095, 0.1331, 0.9057], ["O", 0.4143, 0.5291, 0.8259], ["O", 0.68, 0.9487, 0.8195], ["O", 0.329, 0.0241, 0.7154], ["O", 0.3184, 0.8454, 0.8283], ["Y", 0.1504, 0.6346, 0.6889], ["O", 0.0045, 0.0146, 0.6591], ["O", 0.089, 0.8654, 0.7366], ["O", 0.6466, 0.161, 0.7785], ["Y", 0.3623, 0.6143, 0.7481], ["O", 0.4528, 0.4682, 0.6631], ["O", 0.841, 0.6823, 0.9062], ["O", 0.8185, 0.9101, 0.9178], ["O", 0.1452, 0.3109, 0.6623], ["O", 0.2981, 0.436, 0.7178], ["O", 0.839, 0.691, 0.9612], ["O", 0.179, 0.9768, 0.8348], ["Nb", 0.317, 0.967, 0.9371], ["O", 0.1451, 0.5758, 0.8334], ["O", 0.4241, 0.3388, 0.9036], ["O", 0.6052, 0.0537, 0.7181], ["O", 0.4359, 0.3024, 0.7174], ["Y", 0.683, 0.0115, 0.9301], ["Nb", 0.2601, 0.8961, 0.7462], ["O", 0.1711, 0.3397, 0.851], ["O", 0.8211, 0.0692, 0.7593], ["O", 0.6361, 0.8156, 0.6613], ["Y", 0.1323, 0.9757, 0.6913], ["Y", 0.0811, 0.2857, 0.7479], ["O", 0.3193, 0.7808, 0.724], ["O", 0.629, 0.4009, 0.7866], ["O", 0.6685, 0.345, 0.9582], ["O", 0.9135, 0.3512, 0.7681], ["Nb", 0.0204, 0.1681, 0.9352], ["O", 0.1683, 0.72, 0.775], ["O", 0.2193, 0.4566, 0.7852], ["O", 0.8134, 0.6628, 0.6635], ["O", 0.0981, 0.1829, 0.79], ["O", 0.4485, 0.7444, 0.788], ["O", 0.317, 0.6432, 0.9612], ["O", 0.33, 0.6771, 0.6639], ["O", 0.9105, 0.2131, 0.9048], ["Nb", 0.5791, 0.4119, 0.7432], ["O", 0.1495, 0.3218, 0.9578], ["O", 0.0148, 0.0288, 0.9609], ["O", 0.5027, 0.1159, 0.9101], ["O", 0.9284, 0.7343, 0.8534], ["Nb", 0.7435, 0.1729, 0.7447], ["O", 0.8587, 0.4603, 0.8529], ["Y", 0.4215, 0.9322, 0.8725], ["Nb", 0.7822, 0.0449, 0.8514], ["Nb", 0.6984, 0.7157, 0.9348], ["O", 0.4799, 0.4921, 0.7663], ["O", 0.8408, 0.1493, 0.9601], ["Nb", 0.3038, 0.3359, 0.6859], ["O", 0.5601, 0.5428, 0.9572], ["O", 0.1341, 0.5129, 0.735], ["O", 0.0394, 0.5292, 0.9603], ["O", 0.6241, 0.5082, 0.8478], ["O", 0.6928, 0.5677, 0.7223], ["O", 0.0294, 0.5665, 0.9047], ["O", 0.8615, 0.9611, 0.707], ["Nb", 0.5307, 0.2874, 0.9243], ["Y", 0.6739, 0.8633, 0.7757], ["O", 0.9781, 0.4918, 0.662], ["Y", 0.0152, 0.3932, 0.874], ["Y", 0.5135, 0.1686, 0.6905], ["O", 0.4884, 0.0055, 0.6607], ["O", 0.9179, 0.2435, 0.7142]]}, "structure_after_r2scan": {"lattice_angstrom": [[9.567, 5.524, 0.0], [-9.567, 5.524, 0.0], [0.0, 0.0, 45.161]], "sites_fractional": [["Ga", 0.9925, 0.497, 0.621], ["Ga", 0.1605, 0.8286, 0.625], ["Ga", 0.9972, 0.0006, 0.6191], ["Ga", 0.1601, 0.3316, 0.6203], ["Ga", 0.3307, 0.6679, 0.6218], ["Ga", 0.3269, 0.1649, 0.623], ["Ga", 0.4933, 0.4955, 0.6199], ["Ga", 0.6606, 0.8313, 0.6221], ["Ga", 0.4946, 0.9991, 0.6209], ["Ga", 0.6607, 0.3308, 0.62], ["Ga", 0.8279, 0.6682, 0.6229], ["Ga", 0.8272, 0.1623, 0.6189], ["N", 0.1616, 0.6652, 0.608], ["N", 0.3247, 0.9972, 0.6084], ["N", 0.1655, 0.1685, 0.6064], ["N", 0.3271, 0.4996, 0.6072], ["N", 0.4965, 0.8332, 0.607], ["N", 0.4928, 0.3284, 0.6067], ["N", 0.6605, 0.6644, 0.6077], ["N", 0.8272, 0.9946, 0.6062], ["N", 0.6622, 0.165, 0.6064], ["N", 0.8276, 0.5011, 0.6073], ["N", 0.9967, 0.8311, 0.608], ["N", 0.9947, 0.332, 0.6067], ["Ga", 0.1663, 0.6673, 0.5646], ["Ga", 0.3313, 0.9994, 0.5648], ["Ga", 0.1676, 0.1673, 0.5636], ["Ga", 0.3324, 0.5004, 0.5639], ["Ga", 0.4998, 0.8334, 0.564], ["Ga", 0.4985, 0.332, 0.5637], ["Ga", 0.6665, 0.6668, 0.5642], ["Ga", 0.8322, 0.9986, 0.5634], ["Ga", 0.6657, 0.1663, 0.5635], ["Ga", 0.8327, 0.5007, 0.5641], ["Ga", 0.0001, 0.8323, 0.5645], ["Ga", 0.9998, 0.3337, 0.5635], ["N", 0.0, 0.5, 0.5496], ["N", 0.1667, 0.8333, 0.5496], ["N", 0.0, 0.0, 0.5496], ["N", 0.1667, 0.3333, 0.5496], ["N", 0.3333, 0.6667, 0.5496], ["N", 0.3333, 0.1667, 0.5496], ["N", 0.5, 0.5, 0.5496], ["N", 0.6667, 0.8333, 0.5496], ["N", 0.5, 0.0, 0.5496], ["N", 0.6667, 0.3333, 0.5496], ["N", 0.8333, 0.6667, 0.5496], ["N", 0.8333, 0.1667, 0.5496], ["Ga", 0.0, 0.5, 0.5063], ["Ga", 0.1667, 0.8333, 0.5063], ["Ga", 0.0, 0.0, 0.5063], ["Ga", 0.1667, 0.3333, 0.5063], ["Ga", 0.3333, 0.6667, 0.5063], ["Ga", 0.3333, 0.1667, 0.5063], ["Ga", 0.5, 0.5, 0.5063], ["Ga", 0.6667, 0.8333, 0.5063], ["Ga", 0.5, 0.0, 0.5063], ["Ga", 0.6667, 0.3333, 0.5063], ["Ga", 0.8333, 0.6667, 0.5063], ["Ga", 0.8333, 0.1667, 0.5063], ["N", 0.1667, 0.6667, 0.4921], ["N", 0.3333, 1.0, 0.4921], ["N", 0.1667, 0.1667, 0.4921], ["N", 0.3333, 0.5, 0.4921], ["N", 0.5, 0.8333, 0.4921], ["N", 0.5, 0.3333, 0.4921], ["N", 0.6667, 0.6667, 0.4921], ["N", 0.8333, 1.0, 0.4921], ["N", 0.6667, 0.1667, 0.4921], ["N", 0.8333, 0.5, 0.4921], ["N", 0.0, 0.8333, 0.4921], ["N", 1.0, 0.3333, 0.4921], ["Ga", 0.1667, 0.6667, 0.4487], ["Ga", 0.3333, 1.0, 0.4487], ["Ga", 0.1667, 0.1667, 0.4487], ["Ga", 0.3333, 0.5, 0.4487], ["Ga", 0.5, 0.8333, 0.4487], ["Ga", 0.5, 0.3333, 0.4487], ["Ga", 0.6667, 0.6667, 0.4487], ["Ga", 0.8333, 1.0, 0.4487], ["Ga", 0.6667, 0.1667, 0.4487], ["Ga", 0.8333, 0.5, 0.4487], ["Ga", 0.0, 0.8333, 0.4487], ["Ga", 1.0, 0.3333, 0.4487], ["N", 0.0, 0.5, 0.4346], ["N", 0.1667, 0.8333, 0.4346], ["N", 0.0, 0.0, 0.4346], ["N", 0.1667, 0.3333, 0.4346], ["N", 0.3333, 0.6667, 0.4346], ["N", 0.3333, 0.1667, 0.4346], ["N", 0.5, 0.5, 0.4346], ["N", 0.6667, 0.8333, 0.4346], ["N", 0.5, 0.0, 0.4346], ["N", 0.6667, 0.3333, 0.4346], ["N", 0.8333, 0.6667, 0.4346], ["N", 0.8333, 0.1667, 0.4346], ["Ga", 0.0, 0.5, 0.3912], ["Ga", 0.1667, 0.8333, 0.3912], ["Ga", 0.0, 0.0, 0.3912], ["Ga", 0.1667, 0.3333, 0.3912], ["Ga", 0.3333, 0.6667, 0.3912], ["Ga", 0.3333, 0.1667, 0.3912], ["Ga", 0.5, 0.5, 0.3912], ["Ga", 0.6667, 0.8333, 0.3912], ["Ga", 0.5, 0.0, 0.3912], ["Ga", 0.6667, 0.3333, 0.3912], ["Ga", 0.8333, 0.6667, 0.3912], ["Ga", 0.8333, 0.1667, 0.3912], ["N", 0.1667, 0.6667, 0.3771], ["N", 0.3333, 1.0, 0.3771], ["N", 0.1667, 0.1667, 0.3771], ["N", 0.3333, 0.5, 0.3771], ["N", 0.5, 0.8333, 0.3771], ["N", 0.5, 0.3333, 0.3771], ["N", 0.6667, 0.6667, 0.3771], ["N", 0.8333, 1.0, 0.3771], ["N", 0.6667, 0.1667, 0.3771], ["N", 0.8333, 0.5, 0.3771], ["N", 0.0, 0.8333, 0.3771], ["N", 1.0, 0.3333, 0.3771], ["H", 0.3333, 1.0, 0.3545], ["H", 0.1667, 0.1667, 0.3545], ["H", 0.3333, 0.5, 0.3545], ["H", 0.5, 0.8333, 0.3545], ["H", 0.6667, 0.6667, 0.3545], ["H", 0.6667, 0.1667, 0.3545], ["H", 0.8333, 0.5, 0.3545], ["H", 0.0, 0.8333, 0.3545], ["H", 1.0, 0.3333, 0.3545], ["Ga", 0.014, 0.5039, 0.0011], ["Ga", 0.1695, 0.8335, 0.0028], ["Ga", 0.0036, 0.0028, 0.0003], ["Ga", 0.1723, 0.3349, 0.9989], ["Ga", 0.3392, 0.6668, 0.0018], ["Ga", 0.3411, 0.1686, 0.9985], ["Ga", 0.5109, 0.5085, 0.9955], ["Ga", 0.6689, 0.8334, 0.0006], ["Ga", 0.503, 0.9983, 0.0001], ["Ga", 0.6707, 0.3348, 0.9994], ["Ga", 0.8368, 0.6718, 0.0019], ["Ga", 0.8386, 0.1662, 0.0001], ["N", 0.1743, 0.6705, 0.0159], ["N", 0.3385, 0.003, 0.0143], ["N", 0.1753, 0.1693, 0.0133], ["N", 0.341, 0.4985, 0.0132], ["N", 0.5041, 0.8344, 0.0149], ["N", 0.5048, 0.3383, 0.0122], ["N", 0.6695, 0.6682, 0.0148], ["N", 0.8356, 0.999, 0.0149], ["N", 0.6703, 0.1679, 0.0134], ["N", 0.841, 0.5026, 0.013], ["N", 0.0044, 0.8369, 0.0149], ["N", 0.0054, 0.3337, 0.0143], ["Ga", 0.1677, 0.667, 0.0584], ["Ga", 0.3346, 0.0013, 0.0575], ["Ga", 0.1683, 0.1674, 0.0568], ["Ga", 0.3348, 0.4989, 0.0567], ["Ga", 0.5007, 0.8337, 0.0578], ["Ga", 0.5002, 0.3347, 0.0563], ["Ga", 0.6658, 0.6663, 0.0575], ["Ga", 0.8333, 0.9995, 0.0576], ["Ga", 0.6672, 0.1669, 0.057], ["Ga", 0.8343, 0.5001, 0.057], ["Ga", 0.0003, 0.8343, 0.0579], ["Ga", 0.0008, 0.333, 0.0574], ["N", 0.0, 0.5, 0.0717], ["N", 0.1667, 0.8333, 0.0717], ["N", 0.0, 0.0, 0.0717], ["N", 0.1667, 0.3333, 0.0717], ["N", 0.3333, 0.6667, 0.0717], ["N", 0.3333, 0.1667, 0.0717], ["N", 0.5, 0.5, 0.0717], ["N", 0.6667, 0.8333, 0.0717], ["N", 0.5, 0.0, 0.0717], ["N", 0.6667, 0.3333, 0.0717], ["N", 0.8333, 0.6667, 0.0717], ["N", 0.8333, 0.1667, 0.0717], ["Ga", 0.0, 0.5, 0.115], ["Ga", 0.1667, 0.8333, 0.115], ["Ga", 0.0, 0.0, 0.115], ["Ga", 0.1667, 0.3333, 0.115], ["Ga", 0.3333, 0.6667, 0.115], ["Ga", 0.3333, 0.1667, 0.115], ["Ga", 0.5, 0.5, 0.115], ["Ga", 0.6667, 0.8333, 0.115], ["Ga", 0.5, 0.0, 0.115], ["Ga", 0.6667, 0.3333, 0.115], ["Ga", 0.8333, 0.6667, 0.115], ["Ga", 0.8333, 0.1667, 0.115], ["N", 0.1667, 0.6667, 0.1292], ["N", 0.3333, 1.0, 0.1292], ["N", 0.1667, 0.1667, 0.1292], ["N", 0.3333, 0.5, 0.1292], ["N", 0.5, 0.8333, 0.1292], ["N", 0.5, 0.3333, 0.1292], ["N", 0.6667, 0.6667, 0.1292], ["N", 0.8333, 1.0, 0.1292], ["N", 0.6667, 0.1667, 0.1292], ["N", 0.8333, 0.5, 0.1292], ["N", 0.0, 0.8333, 0.1292], ["N", 1.0, 0.3333, 0.1292], ["Ga", 0.1667, 0.6667, 0.1725], ["Ga", 0.3333, 1.0, 0.1725], ["Ga", 0.1667, 0.1667, 0.1725], ["Ga", 0.3333, 0.5, 0.1725], ["Ga", 0.5, 0.8333, 0.1725], ["Ga", 0.5, 0.3333, 0.1725], ["Ga", 0.6667, 0.6667, 0.1725], ["Ga", 0.8333, 1.0, 0.1725], ["Ga", 0.6667, 0.1667, 0.1725], ["Ga", 0.8333, 0.5, 0.1725], ["Ga", 0.0, 0.8333, 0.1725], ["Ga", 1.0, 0.3333, 0.1725], ["N", 0.0, 0.5, 0.1867], ["N", 0.1667, 0.8333, 0.1867], ["N", 0.0, 0.0, 0.1867], ["N", 0.1667, 0.3333, 0.1867], ["N", 0.3333, 0.6667, 0.1867], ["N", 0.3333, 0.1667, 0.1867], ["N", 0.5, 0.5, 0.1867], ["N", 0.6667, 0.8333, 0.1867], ["N", 0.5, 0.0, 0.1867], ["N", 0.6667, 0.3333, 0.1867], ["N", 0.8333, 0.6667, 0.1867], ["N", 0.8333, 0.1667, 0.1867], ["Ga", 0.0, 0.5, 0.23], ["Ga", 0.1667, 0.8333, 0.23], ["Ga", 0.0, 0.0, 0.23], ["Ga", 0.1667, 0.3333, 0.23], ["Ga", 0.3333, 0.6667, 0.23], ["Ga", 0.3333, 0.1667, 0.23], ["Ga", 0.5, 0.5, 0.23], ["Ga", 0.6667, 0.8333, 0.23], ["Ga", 0.5, 0.0, 0.23], ["Ga", 0.6667, 0.3333, 0.23], ["Ga", 0.8333, 0.6667, 0.23], ["Ga", 0.8333, 0.1667, 0.23], ["N", 0.1667, 0.6667, 0.2442], ["N", 0.3333, 1.0, 0.2442], ["N", 0.1667, 0.1667, 0.2442], ["N", 0.3333, 0.5, 0.2442], ["N", 0.5, 0.8333, 0.2442], ["N", 0.5, 0.3333, 0.2442], ["N", 0.6667, 0.6667, 0.2442], ["N", 0.8333, 1.0, 0.2442], ["N", 0.6667, 0.1667, 0.2442], ["N", 0.8333, 0.5, 0.2442], ["N", 0.0, 0.8333, 0.2442], ["N", 1.0, 0.3333, 0.2442], ["H", 0.3333, 1.0, 0.2668], ["H", 0.1667, 0.1667, 0.2668], ["H", 0.3333, 0.5, 0.2668], ["H", 0.5, 0.8333, 0.2668], ["H", 0.6667, 0.6667, 0.2668], ["H", 0.6667, 0.1667, 0.2668], ["H", 0.8333, 0.5, 0.2668], ["H", 0.0, 0.8333, 0.2668], ["H", 1.0, 0.3333, 0.2668], ["O", 0.1774, 0.8419, 0.9615], ["O", 0.6233, 0.6239, 0.8962], ["O", 0.9177, 0.0092, 0.8565], ["Nb", 0.0105, 0.5433, 0.758], ["Y", 0.7364, 0.7656, 0.6975], ["Y", 0.8057, 0.4912, 0.6864], ["O", 0.3164, 0.1645, 0.6654], ["O", 0.3156, 0.0031, 0.7817], ["Nb", 0.3261, 0.072, 0.8205], ["Nb", 0.5604, 0.5181, 0.8061], ["Y", 0.4974, 0.8523, 0.6904], ["O", 0.5798, 0.7707, 0.731], ["O", 0.8574, 0.243, 0.841], ["O", 0.4785, 0.1111, 0.8427], ["O", 0.6504, 0.3268, 0.6605], ["O", 0.6389, 0.9895, 0.8824], ["O", 0.3342, 0.7995, 0.9159], ["O", 0.3545, 0.2591, 0.8148], ["O", 0.9635, 0.5884, 0.7225], ["Y", 0.0483, 0.699, 0.8255], ["Y", 0.0135, 0.9268, 0.8864], ["O", 0.9072, 0.5564, 0.7925], ["O", 0.6917, 0.6939, 0.7985], ["Nb", 0.2089, 0.3106, 0.8147], ["Nb", 0.3332, 0.6826, 0.8256], ["Nb", 0.9618, 0.1429, 0.6856], ["O", 0.1466, 0.8156, 0.6665], ["O", 0.6551, 0.8211, 0.9595], ["O", 0.1437, 0.1984, 0.7116], ["O", 0.4916, 0.9782, 0.9592], ["O", 0.2369, 0.9547, 0.9021], ["O", 0.2437, 0.4985, 0.9042], ["Y", 0.4083, 0.4916, 0.8779], ["Y", 0.8772, 0.5284, 0.9372], ["Nb", 0.213, 0.6116, 0.9298], ["O", 0.8368, 0.1445, 0.6591], ["O", 0.4214, 0.7168, 0.8613], ["O", 0.6819, 0.3241, 0.7267], ["Y", 0.7708, 0.3375, 0.8097], ["O", 0.7088, 0.4131, 0.9024], ["Nb", 0.7763, 0.5773, 0.8716], ["O", 0.3733, 0.1532, 0.9563], ["O", 0.1142, 0.1332, 0.9065], ["O", 0.4023, 0.5187, 0.8256], ["O", 0.6802, 0.9578, 0.8209], ["O", 0.3272, 0.0231, 0.7179], ["O", 0.2996, 0.8344, 0.8311], ["Y", 0.1523, 0.6234, 0.6891], ["O", 0.0105, 0.0215, 0.6593], ["O", 0.0813, 0.8562, 0.7367], ["O", 0.6369, 0.1588, 0.7789], ["Y", 0.3557, 0.6068, 0.7499], ["O", 0.4521, 0.4582, 0.6596], ["O", 0.8712, 0.6913, 0.9069], ["O", 0.8128, 0.8976, 0.9157], ["O", 0.1451, 0.313, 0.6624], ["O", 0.336, 0.4934, 0.709], ["O", 0.84, 0.6867, 0.9609], ["O", 0.1642, 0.9677, 0.8408], ["Nb", 0.3224, 0.9676, 0.9382], ["O", 0.1411, 0.5587, 0.8336], ["O", 0.4281, 0.3314, 0.9032], ["O", 0.597, 0.0501, 0.7185], ["O", 0.4355, 0.3114, 0.7163], ["Y", 0.6839, 0.0063, 0.9308], ["Nb", 0.251, 0.8869, 0.7471], ["O", 0.1713, 0.3326, 0.8536], ["O", 0.8156, 0.0699, 0.76], ["O", 0.6443, 0.8222, 0.663], ["Y", 0.1313, 0.9783, 0.6923], ["Y", 0.049, 0.254, 0.753], ["O", 0.3117, 0.7713, 0.7245], ["O", 0.6233, 0.3998, 0.7855], ["O", 0.6763, 0.3479, 0.9582], ["O", 0.9037, 0.3438, 0.7696], ["Nb", 0.0246, 0.1706, 0.9356], ["O", 0.1661, 0.7056, 0.7758], ["O", 0.2094, 0.4279, 0.7842], ["O", 0.8127, 0.668, 0.6641], ["O", 0.0747, 0.1591, 0.7952], ["O", 0.4427, 0.7412, 0.7899], ["O", 0.3274, 0.6437, 0.962], ["O", 0.3304, 0.682, 0.6625], ["O", 0.915, 0.2115, 0.9048], ["Nb", 0.5795, 0.417, 0.7429], ["O", 0.154, 0.3238, 0.9579], ["O", 0.0096, 0.0252, 0.9606], ["O", 0.51, 0.1149, 0.9109], ["O", 0.8996, 0.7403, 0.8513], ["Nb", 0.7317, 0.1713, 0.7449], ["O", 0.8716, 0.4939, 0.8525], ["Y", 0.4201, 0.9294, 0.8742], ["Nb", 0.7826, 0.0527, 0.8529], ["Nb", 0.7137, 0.7125, 0.9337], ["O", 0.4736, 0.4888, 0.7653], ["O", 0.8431, 0.1499, 0.9599], ["Nb", 0.3132, 0.3489, 0.6864], ["O", 0.5613, 0.5439, 0.9554], ["O", 0.1274, 0.4909, 0.7363], ["O", 0.0476, 0.5294, 0.9607], ["O", 0.6127, 0.4877, 0.8455], ["O", 0.6977, 0.5736, 0.7227], ["O", 0.044, 0.563, 0.9052], ["O", 0.8954, 0.9753, 0.7082], ["Nb", 0.5397, 0.2877, 0.9241], ["Y", 0.6694, 0.8646, 0.7775], ["O", 0.9768, 0.4934, 0.6618], ["Y", 0.0205, 0.3947, 0.8741], ["Y", 0.5074, 0.1661, 0.6902], ["O", 0.4922, 0.0048, 0.6612], ["O", 0.9074, 0.2362, 0.7149]]}, "definitions": "The barrier for holes is the channel's valence edge less the insulator's, and that for electrons is the insulator's conduction edge less the channel's. By our own rule, the glass's valence edge passes over one filled level for every 20 anions, which in oxides usually puts it 0.2 to 0.7 eV under the highest, and with nitrogen can put it further. Its conduction edge passes over up to as many empty levels that are spread over fewer than ten atoms.", "run_times": ["r²SCAN and HSE06 on the channel's crystal (4 atoms): 11 s on 16 vCPUs (Intel Xeon).", "melt, quench and vibrations of the glass with PET-MAD, 6 runs (96 atoms): 883 to 2,058 s each on 4 vCPUs (AMD EPYC, Intel Xeon).", "r²SCAN relaxation of the glass in the DFT code, 6 runs (96 atoms): 120 to 1,867 s each on 16 vCPUs (AMD EPYC, Intel Xeon).", "levels of the glass in the DFT code, once with HSE06 and twice with dielectric-dependent PBE0, 6 runs (96 atoms): 196 to 707 s each on 16 vCPUs (AMD EPYC, Intel Xeon).", "melt and quench of the insulator on the channel with PET-MAD, 10 runs (279 atoms): 805 to 2,415 s each on 16 vCPUs (AMD EPYC, Intel Xeon).", "r²SCAN relaxation of the stack in the DFT code, 10 runs (369 atoms): 397 to 847 s each on 16 vCPUs (AMD EPYC, Intel Xeon)."]}